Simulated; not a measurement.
{"conductor": "NiSi (MnP type)", "space_group": "Pnma (62)", "shape": "a free-standing (100) film with both faces ending in Si that, as cut, lies 0.87 Å above the next layer, of Ni", "atoms_in_the_bare_cut's_repeat": "Ni10Si10", "cover_on_the_upper_face": "O", "nominal_thickness_nm_at_r²SCAN's_lattice": 1.28, "series": ["The (100) films of NiSi (MnP type) with both faces ending in Si that, as cut, lies 0.87 Å above the next layer, of Ni, with O on the upper face", "Covers on the 1.28 nm (100) film of NiSi (MnP type) with both faces ending in Si that, as cut, lies 0.87 Å above the next layer, of Ni"], "about": "The ballistic conductance counts the channels that are open along the current, with the atoms at rest. It's the most that this perfect periodic structure could pass, with ideal contacts, and isn't a resistivity: a real line conducts far less once it's longer than a mean free path, and roughness can scatter its surface's states most.", "method": "Plane-wave PAW DFT in VASP, in r²SCAN, PBEsol and RPBE, at 450 eV, with the datasets O, Si and Ni, about 13 Å of vacuum and no dipole correction. The structure is r²SCAN's, and in PBEsol and RPBE it's scaled evenly to that method's own bulk volume, without being relaxed again. The self-consistent run, which gives the work function, has a Gaussian smearing of 0.06 eV, and k-points that span 60 Å or more. In its fixed potential we took the bands and their slopes at 126 k-points in r²SCAN. Our own script then continued each level linearly across its cell of that mesh, found the chemical potential at 300 K, and averaged the number of open channels over the electrons' energies. The bulk's values are calculated likewise, along the same direction. The nominal thickness is that of a layer that holds the conductor's atoms at the bulk's mean volume for an atom. The adsorption energy is over the bare film and half of a molecule of O2, at 0 K and with no zero-point energy, so a negative one binds. 1 fΩ m² is 10⁻¹⁵ Ω m², and one quantum is 77.5 µS.", "structure_found_by": "It's a flat cut through the crystal. It keeps r²SCAN's bulk lattice along its plane, in the shortest repeat. PBEsol relaxed all its atoms, both as cut and from a shaken start with no symmetry. The shaken one ended no lower, to within 7 meV, so r²SCAN then relaxed the other. Longer repeats and other packings weren't searched, so it needn't be the lowest form, and a real film might reconstruct or break up. One O atom in each repeat was then set on the upper face at 6 places in turn, and the whole film was shaken and relaxed in PBEsol. Those ended up to 1.50 eV apart, and r²SCAN relaxed the lowest, in any symmetry that it nearly had and that cost it no energy. It did the same for the next that was over 0.02 eV higher, and this is the lower of the two. Other coverages, other orders and starts beneath the face weren't tried. The cover has one atom in each repeat of the bare film, or 5.4 per nm². It's perfectly ordered, so it changes the bands but scatters nothing. Its atoms lie 3.3 Å apart, in rows that are 5.6 Å apart and run at 0° to [010] and 90° to [001]. r²SCAN's relaxation has 0.1 eV of smearing, and k-points that span 40 Å or more. With those it also tried a start with parallel moments and one with mixed signs. No moment of 0.1 μB stayed that lowers the cell by 3 meV, so the final runs start with no spin.", "tests": "Our sums gave free electrons' exact conductance within 1% in one, two and three dimensions, but they can miscount at a node or a small gap, usually upwards, unless the mesh there is very fine. Several metals' bulk conductances are within about 1% of those that a second code, our DFT code, gave by another method, and CoSi's and CuAl2's within 3%. A finer mesh moved most tested bulks' by at most about 1%. In seven films, of Cu, Ru, Mo, NiAl, MoP, CoSi and NbAs, a cutoff of 600 eV, 5 Å more vacuum, denser k-points or a finer mesh for the bands moved r²SCAN's conductance by at most 1.1%, its excess energy by 0.4% and its work function by 0.03 eV (0.7%). ", "lab_check": "The conductance hasn't been checked against measurements. The work functions missed our check, on 24 clean faces of ten elements, in films of 1.5 nm or more, against Derry, Kern and Worth's recommended values (as arXiv:1902.07811 quotes them). On average r²SCAN's were 0.28 eV (5.9%) off, PBEsol's 0.20 eV (4.2%) and RPBE's 0.41 eV (8.7%), mostly too low, where our mark was 5%. Their changes between faces were 38 to 43% off, against a mark of 35%, though about 89% had the right sign.", "results": {"r²SCAN": {"ballistic_conductance_along": {"[010]": {"in_quanta_of_2e2_over_h_per_nm_of_width": 7.97, "per_area_of_the_cross_section_per_fOhm_m2": 0.483, "the_bulk's_per_fOhm_m2": 0.566, "over_the_bulk's": 0.852, "over_the_bare_film's": 0.935, "quanta_with_the_chemical_potential_shifted_by_eV": {"-0.2": 9.1, "-0.1": 8.85, "+0.1": 7.92, "+0.2": 8.49}, "conductivity_over_the_bulk's_if_all_states_had_one_lifetime": 0.604}, "[001]": {"in_quanta_of_2e2_over_h_per_nm_of_width": 5.21, "per_area_of_the_cross_section_per_fOhm_m2": 0.315, "the_bulk's_per_fOhm_m2": 0.502, "over_the_bulk's": 0.628, "over_the_bare_film's": 0.826, "quanta_with_the_chemical_potential_shifted_by_eV": {"-0.2": 5.12, "-0.1": 5.14, "+0.1": 5.01, "+0.2": 4.8}, "conductivity_over_the_bulk's_if_all_states_had_one_lifetime": 0.333}}, "density_of_states_at_the_chemical_potential_per_eV_and_atom_of_the_conductor": 0.295, "the_bulk's_density_of_states": 0.248, "mean_of_the_two_faces'_work_functions_eV": 5.48, "adsorption_energy_eV_per_atom": -3.32}, "PBEsol": {"lengths_scaled_by": 0.9976, "ballistic_conductance_along": {"[010]": {"in_quanta_of_2e2_over_h_per_nm_of_width": 8.06, "per_area_of_the_cross_section_per_fOhm_m2": 0.49, "the_bulk's_per_fOhm_m2": 0.577, "over_the_bulk's": 0.848, "over_the_bare_film's": 0.922, "quanta_with_the_chemical_potential_shifted_by_eV": {"-0.2": 9.26, "-0.1": 9.05, "+0.1": 7.93, "+0.2": 8.65}, "conductivity_over_the_bulk's_if_all_states_had_one_lifetime": 0.593}, "[001]": {"in_quanta_of_2e2_over_h_per_nm_of_width": 5.17, "per_area_of_the_cross_section_per_fOhm_m2": 0.314, "the_bulk's_per_fOhm_m2": 0.511, "over_the_bulk's": 0.614, "over_the_bare_film's": 0.811, "quanta_with_the_chemical_potential_shifted_by_eV": {"-0.2": 5.21, "-0.1": 5.22, "+0.1": 5.05, "+0.2": 4.97}, "conductivity_over_the_bulk's_if_all_states_had_one_lifetime": 0.325}}, "density_of_states_at_the_chemical_potential_per_eV_and_atom_of_the_conductor": 0.312, "the_bulk's_density_of_states": 0.258, "mean_of_the_two_faces'_work_functions_eV": 5.43, "adsorption_energy_eV_per_atom": -3.2}, "RPBE": {"lengths_scaled_by": 1.0158, "ballistic_conductance_along": {"[010]": {"in_quanta_of_2e2_over_h_per_nm_of_width": 7.96, "per_area_of_the_cross_section_per_fOhm_m2": 0.475, "the_bulk's_per_fOhm_m2": 0.563, "over_the_bulk's": 0.843, "over_the_bare_film's": 0.919, "quanta_with_the_chemical_potential_shifted_by_eV": {"-0.2": 9.14, "-0.1": 8.85, "+0.1": 7.76, "+0.2": 8.57}, "conductivity_over_the_bulk's_if_all_states_had_one_lifetime": 0.567}, "[001]": {"in_quanta_of_2e2_over_h_per_nm_of_width": 5.28, "per_area_of_the_cross_section_per_fOhm_m2": 0.315, "the_bulk's_per_fOhm_m2": 0.49, "over_the_bulk's": 0.643, "over_the_bare_film's": 0.861, "quanta_with_the_chemical_potential_shifted_by_eV": {"-0.2": 5.32, "-0.1": 5.08, "+0.1": 4.81, "+0.2": 5.04}, "conductivity_over_the_bulk's_if_all_states_had_one_lifetime": 0.34}}, "density_of_states_at_the_chemical_potential_per_eV_and_atom_of_the_conductor": 0.339, "the_bulk's_density_of_states": 0.276, "mean_of_the_two_faces'_work_functions_eV": 5.28, "adsorption_energy_eV_per_atom": -2.86}}, "agreement_on_the_conductance_per_area": {"[010]": {"range_across_methods_as_percent_of_their_mean": 3, "it_is": "below the bulk's in every method"}, "[001]": {"range_across_methods_as_percent_of_their_mean": 1, "it_is": "below the bulk's in every method"}}, "inside_the_film": {"about": "In r²SCAN. The shares of the conductance along [010] weigh each state by its projections on the atoms' spheres, which favour d orbitals.", "layers": 20, "spacings_of_the_top_layers_in_the_bulk_and_here_A": [[0.876, 0.981], [0.08, 0.052], [0.876, 0.873]], "the_cover": {"atoms_per_nm2": 5.4, "height_over_the_conductor's_highest_atom_A": 0.75, "bonds_within_1.25_times_its_shortest_A": {"Si": [1.6], "Ni": [1.92]}, "percent_of_the_conductance": 1.7}, "percent_of_the_conductance_by_layer_from_the_top": [["Si", 0.9], ["Ni", 11.4], ["Ni", 5.9], ["Si", 2.2], ["Si", 1.4], ["Ni", 5.8], ["Ni", 5.9], ["Si", 1.6], ["Si", 1.5], ["Ni", 6.8], ["Ni", 6.8], ["Si", 1.7], ["Si", 1.6], ["Ni", 7.7], ["Ni", 6.5], ["Si", 2.3], ["Si", 1.9], ["Ni", 10.3], ["Ni", 12.8], ["Si", 3.3]]}, "structure_in_r²SCAN": {"repeat_A": [[3.3378, 0.0, 0.0], [0.0, 5.5713, 0.0]], "currents'_directions": {"[010]": [1.0, 0.0, 0.0], "[001]": [0.0, 1.0, 0.0]}, "atoms_A": [["Si", 2.499, 5.16, 7.653], ["Ni", 2.499, 1.761, 8.466], ["Ni", 0.83, 3.881, 8.526], ["Si", 0.83, 0.564, 9.299], ["Si", 2.499, 3.326, 10.083], ["Ni", 2.499, 1.132, 10.992], ["Ni", 0.83, 4.627, 11.053], ["Si", 0.83, 2.426, 11.917], ["Si", 2.499, 5.191, 12.664], ["Ni", 2.499, 1.823, 13.528], ["Ni", 0.83, 3.911, 13.638], ["Si", 0.83, 0.542, 14.485], ["Si", 2.499, 3.312, 15.233], ["Ni", 2.499, 1.13, 16.106], ["Ni", 0.83, 4.599, 16.166], ["Si", 0.83, 2.411, 17.103], ["Si", 2.499, 5.129, 17.794], ["Ni", 2.499, 1.683, 18.667], ["Ni", 0.83, 3.938, 18.719], ["Si", 0.83, 0.603, 19.699], ["O", 0.83, -0.803, 20.452]]}, "run_times": ["r²SCAN relaxation of a bulk crystal, in VASP, 2 runs (8 atoms): 88 to 351 s each on 16 vCPUs (AMD EPYC).", "r²SCAN bands of a bulk crystal, in VASP (8 atoms): 718 s on 32 vCPUs (AMD EPYC).", "PBEsol relaxation of a bulk crystal, in VASP, which ended unfinished (8 atoms): 273 s on 16 vCPUs (AMD EPYC).", "PBEsol relaxation of a bulk crystal, in VASP (8 atoms): 122 s on 16 vCPUs (AMD EPYC).", "PBEsol bands of a bulk crystal, in VASP (8 atoms): 364 s on 32 vCPUs (AMD EPYC).", "RPBE relaxation of a bulk crystal, in VASP, which ended unfinished (8 atoms): 314 s on 16 vCPUs (AMD EPYC).", "RPBE relaxation of a bulk crystal, in VASP (8 atoms): 87 s on 16 vCPUs (AMD EPYC).", "RPBE bands of a bulk crystal, in VASP (8 atoms): 421 s on 32 vCPUs (AMD EPYC).", "PBEsol relaxation of a film, in VASP, 10 runs (20 to 21 atoms): 145 to 2,895 s each on 16 vCPUs (AMD EPYC, Intel Xeon).", "r²SCAN relaxation of a film, in VASP, 3 runs (20 to 21 atoms): 1,249 to 2,034 s each on 16 vCPUs (AMD EPYC, Intel Xeon).", "r²SCAN single point of a film, in VASP, 7 runs (20 to 21 atoms): 683 to 1,238 s each on 16 vCPUs (AMD EPYC, Intel Xeon).", "r²SCAN bands of a film, in VASP, 2 runs (20 to 21 atoms): 2,119 to 3,323 s each on 16 vCPUs (AMD EPYC).", "r²SCAN single point of a bulk crystal, in VASP (8 atoms): 217 s on 16 vCPUs (Intel Xeon).", "PBEsol bands of a film, in VASP, 2 runs (20 to 21 atoms): 1,221 to 1,403 s each on 16 vCPUs (AMD EPYC, Intel Xeon).", "PBEsol single point of a bulk crystal, in VASP (8 atoms): 86 s on 16 vCPUs (Intel Xeon).", "RPBE bands of a film, in VASP, 2 runs (20 to 21 atoms): 861 to 1,278 s each on 16 vCPUs (AMD EPYC, Intel Xeon).", "RPBE single point of a bulk crystal, in VASP (8 atoms): 93 s on 16 vCPUs (Intel Xeon).", "PBEsol relaxation of a film, in VASP, which ended unfinished (21 atoms): 3,321 s on 16 vCPUs (Intel Xeon).", "r²SCAN relaxation of a molecule, in VASP, 2 runs (2 atoms): 24 to 63 s each on 16 vCPUs (AMD EPYC).", "r²SCAN single point of a molecule, in VASP (2 atoms): 34 s on 16 vCPUs (AMD EPYC).", "PBEsol single point of a film, in VASP (20 atoms): 367 s on 16 vCPUs (Intel Xeon).", "PBEsol relaxation of a molecule, in VASP, 2 runs (2 atoms): 14 to 30 s each on 16 vCPUs (AMD EPYC).", "PBEsol single point of a molecule, in VASP (2 atoms): 14 s on 16 vCPUs (AMD EPYC).", "RPBE single point of a film, in VASP (20 atoms): 527 s on 16 vCPUs (AMD EPYC).", "RPBE relaxation of a molecule, in VASP, 2 runs (2 atoms): 17 to 28 s each on 16 vCPUs (AMD EPYC).", "RPBE single point of a molecule, in VASP (2 atoms): 13 s on 16 vCPUs (AMD EPYC)."]}